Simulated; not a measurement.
{"formula": "La2ScRhO6", "space_group": "P2_1/c", "property": "electric field gradients and quadrupole couplings", "method": {"name": "r²SCAN", "program": "dft", "known_error": "In our tests on 74 crystals, 83 quadrupole couplings of various elements lay typically 10% from the measured ones, and within 25% four times in five, though small ones can be far off."}, "notes": ["The gradients are for atoms at rest. Vzz is the tensor's principal value of largest size. A coupling is the size of eQVzz/h, for the isotope's tabulated quadrupole moment Q (Stone, IAEA, INDC(NDS)-0833, 2021). A site's number counts its element's sites in the structure's order.", "The remaining notes are on the crystal's structure and ground state.", "In our tests on compounds of Rh, Ir, Pd, Pt or Au with oxygen or a halogen, the gap in r²SCAN was typically 30 to 50% narrower than HSE06's, which may itself be too wide."], "values": {"sites": {"La": {"Vzz_1e21_V_per_m2": -11.5, "asymmetry": 0.31, "isotope": "139La", "quadrupole_coupling_size_MHz": 57.5, "highest_NQR_line_MHz": 12.2}, "Sc": {"Vzz_1e21_V_per_m2": -0.32, "asymmetry": 0.63, "Vzz_axis": "at 23° to its shortest bond (to O)", "isotope": "45Sc", "quadrupole_coupling_size_MHz": 1.68, "highest_NQR_line_MHz": 0.346}, "Rh": {"Vzz_1e21_V_per_m2": 1.19, "asymmetry": 0.77}, "O1": {"Vzz_1e21_V_per_m2": 6.82, "asymmetry": 0.21, "isotope": "17O", "quadrupole_coupling_size_MHz": 4.22, "highest_NQR_line_MHz": 1.26}, "O2": {"Vzz_1e21_V_per_m2": 6.7, "asymmetry": 0.39, "isotope": "17O", "quadrupole_coupling_size_MHz": 4.15, "highest_NQR_line_MHz": 1.21}, "O3": {"Vzz_1e21_V_per_m2": 6.68, "asymmetry": 0.42, "isotope": "17O", "quadrupole_coupling_size_MHz": 4.14, "highest_NQR_line_MHz": 1.2}}}, "structure": {"cell": {"a": 5.618, "b": 5.716, "c": 9.741, "beta": 124.95}, "sites": [["La", "4e", 0.2611, 0.0455, 0.7507], ["Sc", "2a", 0, 0, 0], ["Rh", "2d", 0.5, 0, 0.5], ["O", "4e", 0.1636, 0.0239, 0.2518], ["O", "4e", 0.255, 0.7062, 0.0472], ["O", "4e", 0.3422, 0.2083, 0.0461]], "relaxed_in": "r²SCAN", "starting_structure": "a guess, made by putting other elements into another crystal's structure, and relaxing or resizing it with learned potentials"}, "ground_state": {"method": "r²SCAN", "program": "dft", "energy_above_hull_meV_per_atom": 0, "magnetic_order": "none"}, "run_times": {"this_property": ["r²SCAN single point with electric field gradients (20 atoms, 150 k-points): 10 s on 16 vCPUs (AMD EPYC)."]}}